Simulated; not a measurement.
{"film": "amorphous In–Zn oxide (In:Zn = 1:1)", "defect": "two H in an oxygen vacancy", "method": "Plane-wave PAW DFT in VASP 6.6.1, with the potentials In_d, Ga_d_GW, Zn, O and H, at 450 eV, in a periodic amorphous cell of about 72 metal atoms, made self-consistent at the one k-point (¼, ¼, ¼). Each run begins with a rough one in PBEsol, which in a charged cell gives a BRMIX warning, as it starts from neutral atoms. Every run is a single point at a structure that r²SCAN relaxed in our DFT code, in a cell that a learned potential had quenched. A defect's structure is a minimum from a search about one site. It needn't be the lowest there, nor its charge the stable one. The cell has one defect for about 100 O, and a uniform background cancels any charge. Its O are matched to the perfect film's by the least movement, which also names any vacant site, and a distance from the defect is from the nearest of that site and its H. r²SCAN and LAK are meta-GGAs, and HSE06 is a screened hybrid. A shift is a core electron's binding energy, as XPS sees it, less its element's mean in the perfect cell. An initial-state shift has no hole, and is that of the depth of r²SCAN's 1s level, for the metals too. A shift with the hole comes from the cost in total energy of taking an electron from one atom's O 1s, In 3d, Ga 2p or Zn 2p shell and out of the cell, while the valence electrons relax, without spin, and the atoms and the other core electrons are held. That cost less the 1s level's depth is set against its mean over eight O, or two atoms of that metal, drawn at random from the perfect cell, and the difference is added to the initial-state shift. A defect's cell is aligned with the perfect one on the levels of the half of the atoms that lie furthest from the defect. The atoms described are any hydroxyl's O, the nearest metal to any H on metal and, where electrons are trapped, the nearby metal or pair of metals whose spheres gain most s electrons in r²SCAN. Beside an H, those must also match the metals that hold the electrons in our DFT code. If that leaves no O or no metal, the most changed one is added, which is that within 4 Å whose 1s level the defect moves most, up or down. In, Ga and Zn count as bonded to O within 2.65, 2.35 and 2.5 Å, and to H within 2.45, 2.2 and 2.25, and H to O within 1.3.", "film's_making": "The film is modelled by 7 cubic, periodic and stoichiometric cells of 162 atoms, with no surface and no hydrogen of their own. A learned potential cooled each from a melt, at 10 K/ps from 1,900 to 700 K, at no pressure. 5 more of this film's cells were dropped for beginning to crystallise. r²SCAN relaxed the cells to zero pressure, though a cube keeps a shear stress of about 1 GPa, and aged them: it put a vacancy (neutral, and +2) or a proton at each O, or a hydride beside each metal atom, relaxed, undid that and relaxed again, and kept any form that was over 0.04 eV lower with no O–O or metal–metal bond. A wider search can still find lower ones. A sputtered or ALD film isn't made so, and its structure may differ.", "known_errors": "An initial-state shift can have the wrong sign beside a defect: in our first 450 or so defects, r²SCAN's hole added 0.4 to 1.0 eV at a hydroxyl, and took 0.3 to 1.0 eV from a metal with trapped electrons, 0.2 ± 0.1 from a hydride's metal and 0.1 ± 0.2 from an O beside a vacancy. Beside a charged defect that was alone, with no free carriers, the shifts would be roughly 0.2 eV higher for each positive charge and lower for each negative one, which can be 100% of them, and that isn't added. The few drawn atoms leave the zero of the shifts with a hole unsure by about 0.04 eV, or 8% of a shift of 0.5 eV. In five defects' cells, a cutoff of 600 eV or four k-points moved r²SCAN's shifts by at most 0.01 eV, or 2% of their mean size. Between gases, such shifts were within about 5% of those of PySCF with all electrons, though each metal had only two or three gases. No larger cell was tried, and no second code has repeated a film.", "lab_check": "Against hydroxyls' measured O 1s shifts in eight crystalline hydroxides and oxyhydroxides, r²SCAN's were 14% (0.16 eV) off on average, mostly too small, which passes our bar of 25%. LAK's and HSE06's were 12% off. In amorphous InGaZnO₄, ZnGa₂O₄ and ZnAl₂O₄, seven separations of O 1s from a metal's line, less the same in that metal's own oxide, were 92% (0.23 eV) off in r²SCAN, which misses that bar, though the sources themselves scatter by 0.1 to 0.3 eV. The shifts of metal–metal bonds in GaSe and InSe had the right sign and were 33% too small, but are too few for a test. No shift at a vacancy or a hydride was checked.", "series": "XPS shifts: pairs of H in oxygen vacancies in amorphous In–Zn oxide (In:Zn = 1:1)", "cell": {"name": "cell 7, site 131", "atoms_with_no_defect": "In36 Zn36 O90", "side_Å": 12.81, "film's_density_g/cm³": 6.32}, "charge": "0", "hydrogen_is": "two H on metals", "metals_about_the_vacant_site_in_the_perfect_film": "In3Zn", "atoms_within_4_Å_of_the_defect_or_described_below,_by_their_numbers_in_this_cell,_xyz_in_Å": "the vacant site: -0.22 -1.07 -0.77; H 161: 0.00 0.00 0.00; H 162: -0.49 -2.00 -0.76; Zn 40: -1.47 0.37 -0.57; In 28: -1.17 -2.02 -2.46; In 5: 0.60 -1.34 1.14; In 25: -0.78 -3.99 -0.25; O 153: -0.89 2.26 -0.38; O 109: 2.30 -0.88 -0.38; O 126: 1.06 -3.38 0.63; O 114: -0.19 -4.01 -2.39; O 113: -2.70 -3.39 -1.10; O 145: -2.41 -0.32 -2.09; In 3: 1.23 2.37 -0.28; O 157: -0.58 -0.32 2.62; O 86: 1.83 1.45 1.41; O 117: -1.81 -3.13 1.50; In 24: 2.04 -0.43 -2.38; O 100: 0.37 -0.98 -3.57; O 121: -2.92 -0.21 0.61; O 134: 1.67 1.58 -2.09; Zn 57: 2.64 -2.80 -0.51; Zn 58: 0.69 1.33 2.90; In 10: -3.55 -2.29 0.55; O 78: 2.36 -1.27 2.27; O 135: 2.55 -2.68 -2.48; In 34: 3.52 0.19 1.01; Zn 64: -1.91 3.04 1.05; In 6: -2.71 0.06 2.67; Zn 45: 1.61 -4.36 -2.96; O 75: -2.38 -2.60 -4.07; Zn 48: -1.58 2.86 -2.11", "atoms": [{"line": "O 1s of atom 86", "is": "the most changed O within 4 Å", "neighbours_(and_how_many_O_each_metal_has)": "Zn at 1.88 Å (4 O), In at 2.01 Å (4 O), In at 2.15 Å (6 O)", "from_the_defect_Å": 2.73, "in_the_perfect_film": "Zn at 1.89 Å (4 O), In at 2.03 Å (4 O), In at 2.21 Å (6 O), In at 2.48 Å (6 O)", "moved_from_there_Å": 0.44, "initial-state_shift_in_r²SCAN_eV": -0.17, "of_which_the_change_from_the_perfect_film_eV": -0.38, "shift_with_the_hole_eV": {"r²SCAN": -0.01, "LAK": -0.02, "HSE06": -0.02}}, {"line": "Zn 2p of atom 40", "is": "the nearest metal to an H on metal", "neighbours": "O at 1.92, 1.95 and 1.99 Å; H at 1.62 Å; nearest metal Zn at 2.92 Å", "from_the_defect_Å": 1.62, "in_the_perfect_film": "O at 1.93, 1.93, 1.95 and 2.00 Å; nearest metal Zn at 2.86 Å", "moved_from_there_Å": 0.06, "initial-state_shift_in_r²SCAN_eV": 0.72, "of_which_the_change_from_the_perfect_film_eV": 0.51, "shift_with_the_hole_eV": {"r²SCAN": 0.32, "LAK": 0.28, "HSE06": 0.32}}, {"line": "In 3d of atom 28", "is": "the nearest metal to an H on metal", "neighbours": "O at 2.09, 2.14, 2.17, 2.23 and 2.46 Å; H at 1.83 Å; nearest metal Zn at 2.80 Å", "from_the_defect_Å": 1.83, "in_the_perfect_film": "O at 2.10, 2.13, 2.20, 2.21, 2.24 and 2.32 Å; nearest metal Zn at 2.79 Å", "moved_from_there_Å": 0.2, "initial-state_shift_in_r²SCAN_eV": -0.05, "of_which_the_change_from_the_perfect_film_eV": -0.03, "shift_with_the_hole_eV": {"r²SCAN": -0.2, "LAK": -0.18, "HSE06": -0.2}}], "other_atoms_within_4_Å": {"columns": "the atom (and its neighbours), its distance from the defect in Å, its initial-state shift in r²SCAN, and the change in that from the perfect film, in eV", "rows": ["In 5 (4 O and 2 H, was 6 O) 1.86 0.54 0.43", "In 25 (5 O and 1 H, was 5 O) 2.07 -0.17 -0.03", "O 153 (InZn3) 2.46 0.64 -0.11", "O 109 (In3Zn) 2.50 0.05 0.26", "O 126 (In2Zn2) 2.50 0.27 0.07", "O 114 (In2Zn2) 2.61 -0.01 -0.10", "O 113 (In4) 2.63 0.10 -0.15", "O 145 (InZn2, was In2Zn2) 2.67 -0.31 0.02", "In 3 (4 O) 2.68 -0.16 -0.16", "O 157 (In3Zn) 2.70 0.36 0.03", "O 117 (In3) 2.84 -0.13 0.11", "In 24 (5 O, was 6 O) 2.85 0.29 0.16", "O 100 (In4) 2.86 0.54 0.16", "O 121 (In3Zn) 2.99 0.41 0.16", "O 134 (In3) 3.11 -0.07 0.05", "Zn 57 (4 O) 3.24 0.26 0.05", "Zn 58 (4 O) 3.26 0.10 -0.14", "In 10 (6 O) 3.33 0.23 0.10", "O 78 (In2Zn2) 3.52 -0.15 0.14", "O 135 (In2Zn2) 3.56 0.39 0.06", "In 34 (6 O) 3.67 -0.36 0.02", "Zn 64 (4 O) 3.74 0.31 -0.04", "In 6 (5 O) 3.81 0.08 0.08", "Zn 45 (4 O) 3.85 0.21 -0.07", "O 75 (In2Zn2) 3.86 -0.42 -0.03", "Zn 48 (4 O) 3.88 0.00 -0.07"]}, "initial-state_shifts_in_r²SCAN_of_the_cell's_89_O": {"mean_change_from_the_perfect_film_of_the_15_within_4_Å_eV": 0.02, "greatest_eV": {"here": 0.64, "at_the_same_sites_in_the_perfect_film": 0.75}, "number_over_+0.8_eV": {"here": 0, "at_the_same_sites_in_the_perfect_film": 0}}, "mean_seconds_for_one_hole_on_16_vCPUs,_with_the_last_two_starting_from_r²SCAN's_orbitals": {"the start in PBEsol": 247, "r²SCAN": 477, "LAK": 554, "HSE06": 2263}, "run_times": ["r²SCAN ground state, with core levels and field gradients, in VASP, 2 runs (162 to 163 atoms): 547 to 746 s each on 16 vCPUs (AMD EPYC).", "single points with a core hole in r²SCAN, then LAK, then HSE06, in VASP, 3 runs (163 atoms): 2,813 to 4,071 s each on 16 vCPUs (AMD EPYC, Intel Xeon).", "LAK ground state, with core levels and field gradients, in VASP (163 atoms): 682 s on 16 vCPUs (Intel Xeon).", "HSE06 ground state, with core levels and field gradients, in VASP (163 atoms): 3,084 s on 16 vCPUs (Intel Xeon)."]}